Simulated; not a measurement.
{"formula": "Li2Mn3PuS6", "space_group": "C2/m", "property": "magnetic ground state among collinear orders", "method": {"name": "r²SCAN", "program": "dft", "known_error": "On compounds of Ce, Yb and the actinides in our tests, it told rightly whether a magnet has a net moment or is an antiferromagnet in 29 of 41, and gave moments to 30 of 43 that have no magnetic order."}, "notes": ["The moments are spins alone, and a site's is that within a sphere whose radius is about 0.4 of its atom's shortest bond.", "A label such as Mn1 counts that element's sites, in the structure's order.", "The values with spin–orbit coupling rest on a further run, with no atom moved and the spins started along c. All the others leave it out. A small change in an actinide's spin doesn't show that the coupling matters little.", "A partly filled 5f shell has several states in r²SCAN, and a calculation can end in one that is up to 0.1 eV per atom above the lowest, with another gap and another ranking of the magnetic orders.", "The moments on plutonium are the spins alone, without the orbital moment, which opposes the spin and is usually as large or larger. The real moments on plutonium, and their order, may be quite different, or they may vanish. With five 5f electrons plutonium's real moment is about 1 μB at most, and with six it is zero, so a larger spin here doesn't mean a larger real moment.", "r²SCAN puts the filled 5f levels of plutonium too high and the empty ones too low, so the real gap may be much wider than r²SCAN's."], "caution": "Some of these results are doubtful; see the notes after them.", "structure": {"cell": {"a": 6.41, "b": 11.106, "c": 6.491, "beta": 109.29}, "sites": [["Li", "4g", 0, 0.1671, 0], ["Mn", "2c", 0, 0, 0.5], ["Mn", "4h", 0, 0.3342, 0.5], ["Pu", "2b", 0, 0.5, 0], ["S", "4i", 0.2514, 0, 0.2625], ["S", "8j", 0.2458, 0.1679, 0.7347]], "relaxed_in": "r²SCAN", "starting_structure": "a calculated one from the Alexandria database"}, "values": {"magnetic_order": "antiferromagnetic", "kind_of_order_is_decided_in_this_method": true, "net_moment_μB_per_formula_unit": 0.0, "site_moments_μB": {"Mn1": [4.29, -4.29], "Mn2": [4.28, -4.28], "Pu": [4.3, -4.3], "S2": [0.07, -0.07, 0.02, -0.02]}, "with_spin_orbit": {"sizes_of_spin_moments_μB": {"Mn": 4.29, "Pu": 4.06}}, "without_it_on_the_same_k_points": {"sizes_of_spin_moments_μB": {"Mn": 4.28, "Pu": 4.3}}, "list_of_orders": [{"order": "the ground state's order (spins opposed in all of the Mn2–Mn2 pairs at 3.67 Å, half of the Mn1–Mn2 pairs at 3.70 Å, half of the Mn2–Mn2 pairs at 3.73 Å, all of the Mn1–Mn2 pairs at 3.73 Å, none of the Mn1–Pu pairs at 5.27 Å and none of the Mn2–Pu pairs at 5.28 Å)", "energy_meV_per_magnetic_atom": -11.0}, {"order": "spins opposed in none of the Mn2–Mn2 pairs at 3.67 Å, all of the Mn1–Mn2 pairs at 3.70 Å, all of the Mn2–Mn2 pairs at 3.73 Å, none of the Mn1–Mn2 pairs at 3.73 Å, none of the Mn1–Pu pairs at 5.27 Å and none of the Mn2–Pu pairs at 5.28 Å", "energy_meV_per_magnetic_atom": -9.7}, {"order": "parallel spins", "energy_meV_per_magnetic_atom": 0}, {"order": "spins opposed in none of the Mn2–Mn2 pairs at 3.67 Å, all of the Mn1–Mn2 pairs at 3.70 Å, all of the Mn2–Mn2 pairs at 3.73 Å, none of the Mn1–Mn2 pairs at 3.73 Å, all of the Mn1–Pu pairs at 5.27 Å and all of the Mn2–Pu pairs at 5.28 Å", "energy_meV_per_magnetic_atom": 56}, {"order": "Mn opposed to Pu (spins opposed in none of the Mn2–Mn2 pairs at 3.67 Å, none of the Mn1–Mn2 pairs at 3.70 Å, none of the Mn2–Mn2 pairs at 3.73 Å, none of the Mn1–Mn2 pairs at 3.73 Å, all of the Mn1–Pu pairs at 5.27 Å and all of the Mn2–Pu pairs at 5.28 Å)", "energy_meV_per_magnetic_atom": 76}]}, "ground_state": {"method": "r²SCAN", "program": "dft", "energy_above_hull_meV_per_atom": 3}, "notes_on_the_results": {"notes": ["By their coarse meshes of k-points, the list's energies can be several meV off.", "Spins are opposed in all of the Mn2–Mn2 pairs at 3.68 Å and in half of the Mn1–Mn2 pairs at 3.70 Å. The spins form alternating (111) layers, 1.2 Å apart. The pairs that S bridges at over 140° are Mn–S–Pu at 5.26 Å (177 to 178°), all parallel.", "This is the lowest state found from 19 collinear starts. The list's distances and energies, per Mn or Pu atom, are from rougher runs with fewer k-points, on the structure relaxed from parallel spins. With the two compared states relaxed and with the full k-points, this state lies 11.9 meV per Mn or Pu atom below parallel spins. The list leaves out further states, from +7.5 up. In the list, the state at +76 is a metal."]}}